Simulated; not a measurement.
{"material": "amorphous Al₆₅Ca₁₉B₁₆ oxynitride with 38% N", "nominal_atomic_percent": {"Al": 29.81, "B": 7.34, "Ca": 8.71, "N": 20.57, "O": 33.57}, "how_its_cells_were_made": "The learned potential PET-MAD-S 1.6 cooled 6 melts of about 98 atoms (starting temperature 3300 to 3900 K) at 90 to 110 K/ps, with its pressure corrected to DFT's, to 45% of their starting temperature, and then to 300 K in a few ps. VASP, in r²SCAN+rVV10 without spin, then relaxed each glass's atoms and volume at 0 K. Springs kept the hot anions from pairing. So fast a quench leaves more disorder than a real glass has, and the composition may really crystallise or unmix.", "cell": "Number 6 of 6. One cell's values scatter about the glass's.", "atoms_in_the_cell": {"Al": 31, "B": 8, "Ca": 8, "N": 21, "O": 35}, "structure": {"method": "A learned potential's quench, last relaxed in r²SCAN+rVV10 by our DFT code.", "cubic_cell_side_angstrom": 10.593, "positions_angstrom": {"Al": [[2.88, 10.17, 4.83], [4.87, 8.47, 0.94], [3.03, 5.58, 3.7], [6.42, 1.27, 4.42], [4.62, 0.61, 2.25], [8.1, 9.97, 10.4], [10.27, 1.76, 0.67], [2.17, 10.39, 1.62], [8.96, 7.12, 3.13], [2.89, 6.47, 10.12], [0.3, 7.62, 9.48], [1.1, 7.37, 4.65], [7.81, 2.13, 9.43], [4.47, 3.41, 3.32], [6.88, 9.29, 2.26], [5.03, 10.58, 6.92], [9.78, 9.93, 2.51], [9.41, 9.42, 7.53], [5.53, 3.1, 0.27], [10.53, 1.65, 8.08], [1.83, 2.86, 4.64], [6.1, 6.18, 2.67], [9.72, 6.9, 6.28], [0.41, 0.05, 5.41], [1.04, 7.54, 1.65], [9.61, 2.14, 3.82], [8.17, 1.33, 6.46], [2.52, 1.93, 6.94], [5.38, 0.15, 10.07], [2.37, 5.48, 6.91], [4.05, 7.87, 6.35]], "B": [[4.86, 5.54, 5.02], [5.83, 5.97, 7.1], [0.43, 3.52, 6.2], [4.48, 5.05, 9.0], [1.39, 8.13, 6.98], [9.12, 6.79, 0.5], [7.32, 4.82, 0.41], [0.78, 4.88, 10.28]], "Ca": [[2.63, 2.83, 10.24], [5.55, 3.2, 7.08], [0.55, 4.54, 2.36], [8.96, 4.61, 8.69], [2.55, 9.7, 9.13], [6.87, 8.71, 5.09], [6.5, 7.75, 9.11], [8.2, 4.61, 5.04]], "N": [[1.94, 1.14, 5.39], [3.17, 5.47, 8.55], [10.57, 3.37, 4.81], [6.54, 9.15, 0.44], [1.36, 9.06, 5.35], [0.41, 8.67, 8.0], [9.92, 6.57, 1.65], [6.15, 0.13, 3.1], [1.74, 7.88, 10.56], [3.95, 10.13, 0.8], [1.92, 3.68, 6.39], [8.44, 8.84, 3.04], [7.3, 3.57, 10.36], [2.67, 3.77, 3.35], [5.72, 5.27, 8.28], [4.88, 5.23, 3.62], [9.78, 0.52, 6.79], [1.02, 6.72, 6.46], [1.85, 6.75, 3.1], [4.41, 9.48, 5.59], [3.64, 6.14, 5.53]], "O": [[8.16, 9.58, 8.7], [1.91, 5.17, 0.43], [10.26, 3.25, 7.31], [6.65, 0.43, 6.08], [5.59, 7.88, 2.52], [9.32, 0.11, 0.98], [7.61, 2.44, 7.7], [9.3, 7.9, 10.29], [8.66, 5.68, 6.85], [9.77, 2.62, 2.16], [4.47, 7.19, 10.47], [8.05, 2.11, 4.77], [8.77, 8.39, 6.27], [4.74, 1.82, 9.91], [6.41, 5.06, 1.38], [3.08, 0.2, 3.13], [5.72, 7.35, 6.91], [4.85, 2.43, 1.87], [8.14, 5.91, 10.57], [5.95, 5.23, 5.85], [10.14, 0.46, 3.87], [7.05, 0.83, 10.18], [5.05, 9.88, 8.54], [4.46, 4.35, 10.22], [7.54, 6.22, 3.64], [1.36, 1.13, 0.79], [9.55, 1.71, 9.55], [4.19, 1.51, 7.12], [0.83, 9.29, 2.17], [0.26, 3.64, 10.51], [1.65, 1.44, 8.41], [2.76, 8.2, 7.48], [9.98, 6.72, 4.49], [5.31, 2.59, 4.64], [0.2, 5.78, 9.4]]}}, "density": {"method": "The volume that VASP's r²SCAN+rVV10 gave after the learned potential's quench.", "known_error": "It was 4% from the measured density (root mean square) in 45 oxide glasses and dense films.", "g_per_cm3": 2.93}, "thermal_conductivity": {"method": "Calculated by the harmonic theory of Allen and Feldman, in r²SCAN+rVV10 without spin, by our plane-wave PAW DFT code. That relaxed the cell's atoms again at its volume, to 0.003 eV/Å, and found its force constants by perturbation theory, at 500 eV and Γ. They were interpolated to 4×4×4 wavevectors, with the long-ranged forces of the Born charges. A mode's diffusivity sums its couplings to the others by the heat flux, and we gave that sum's delta function a Gaussian's standard deviation of 1.5 meV, which is four spacings of the lower half of the modes. The modes have Bose–Einstein statistics, and the structure is frozen at every temperature. Anharmonicity, the long free paths of sound waves, any electrons' heat and a film's interfaces are left out.", "known_error": "It usually reads low, and it failed its check on films. For about 55 bulk oxide glasses at room temperature, it gave a median 0.8 of the measured value, and 0.65 to 1.1 for eight in ten. About a quarter of those were measured as diffusivities, which we multiplied by our own heat capacities. For 19 oxide and nitride films the median was 0.8 too, but that range was 0.5 to 1.6, and it predicted the changes between one laboratory's films no better than assuming none. In–Zn and In–Ga–Zn oxides read 0.45 to 0.75, and no oxide of Hf or Zr could be checked. Other temperatures are nearly unchecked, and the cold values can be much lower still, as Si₃N₄'s was at 100 K.", "cautions": ["Some of these results are doubtful; see the notes after them."], "at_300_k_w_per_m_k": 1.13, "along_x_y_and_z_at_300_k_w_per_m_k": [1.15, 1.12, 1.13], "by_temperature_w_per_m_k": {"100 K": 0.496, "150 K": 0.74, "200 K": 0.915, "250 K": 1.04, "300 K": 1.13, "400 K": 1.25, "500 K": 1.32, "600 K": 1.36}, "notes_on_the_results": {"cautions": ["In this cell, some interpolated modes away from Γ are imaginary, and are left out."]}}, "dielectric_response": {"method": "Perturbation theory in r²SCAN+rVV10 by our DFT code, on a shifted 2×2×2 mesh, with the ions' part from the harmonic modes at Γ. One soft mode can dominate that part in a cell.", "known_error": "These weren't themselves checked against measurements. In 356 oxide cells both constants were a median 2% above those of a method in VASP, whose static constant erred by about 25% against measured oxides. That one was 1.6 to 1.8 times too high for five of nine films with much La or Zr, and only 0.4 to 0.6 of the four highest measured constants, those of Nb₂O₅, SrTa₂O₆, LaLuO₃ and a bismuth borate.", "electronic_dielectric_constant": 3.31, "static_dielectric_constant": 10.4, "mean_born_charges_e": {"Al": 2.58, "B": 2.04, "Ca": 2.43, "N": -2.24, "O": -1.96}}, "run_times": ["r²SCAN+rVV10 relaxation, perturbation theory with a field and Allen–Feldman sums in our DFT code (103 atoms): 374 s on 16 vCPUs (AMD EPYC)."]}